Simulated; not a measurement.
{"formula": "SrCu6Sn2", "space_group": "P4/mmm", "property": "optical response and colour of a metal", "method": {"name": "r²SCAN", "program": "dft", "known_error": "In our tests on 21 metals, its reflectance near 633 nm missed the measured one by 4 percentage points in the median, but by 19 to 28 in copper, TiN and AuAl₂, and in an earlier test by 38 in VN."}, "notes": ["The spectrum is that of independent particles, without local fields or spin–orbit coupling. The free electrons' damping isn't calculated, but taken as 0.1 eV. The transitions between bands are smeared by 0.1 eV, and their lifetimes, which would smooth peaks and dips, are left out.", "A reflectance is a flat surface's at normal incidence, and the colour is that of its mirror reflection in daylight. They and ε are means over polarisations. The film is free-standing and has that mean ε, and the sunlight is AM1.5G. The sphere is far smaller than the wavelength, and a value for a range is a mean over photon energy.", "r²SCAN puts the filled d bands of Cu too high, so any transitions from them begin too low, in a true metal by some tenths of an eV.", "The lowest plasmon is taken as the first energy at which ε₁ rises through zero with an ε₂ under 2, or under 5 if that zero is sharp. The strongest peak of energy loss can lie far higher. Over 8 eV ε₁ often grazes zero, so the plasmon can be many eV wide, and another zero could have counted. Its energy hasn't been tested against measurement."], "structure": {"cell": {"a": 4.344, "c": 8.376}, "sites": [["Sr", "1a", 0, 0, 0], ["Cu", "1b", 0, 0, 0.5], ["Cu", "1d", 0.5, 0.5, 0.5], ["Cu", "4i", 0, 0.5, 0.3484], ["Sn", "2h", 0.5, 0.5, 0.1766]], "relaxed_in": "r²SCAN", "starting_structure": "a calculated one from the Alexandria database"}, "values": {"unscreened_plasma_energy_of_free_electrons_eV": 5.33, "least_unscreened_plasma_energy_over_polarisations_eV": 5.02, "polarisation_of_plasmon_and_onset": "none, as they are those of the mean ε", "lowest_plasmon_eV": 12.61, "interband_onset_eV": null, "reflectance_percent": {"450 nm": 54, "550 nm": 63, "633 nm": 63, "650 nm": 64}, "permittivity_at_633_nm": {"ε1": -9.3, "ε2": 17}, "interband_ε2": {"0.5 eV": 61, "0.75 eV": 43, "1 eV": 29, "1.25 eV": 21, "1.5 eV": 19, "2 eV": 16, "3 eV": 7.4, "5 eV": 6.0}, "plasmonic_quality_−ε1/ε2_at_633_nm": 0.54, "colour_CIELAB": {"L*": 83, "a*": -3, "b*": 7, "C*": 8}, "sunlight_absorbed_by_an_opaque_piece_percent": 35, "daylight_through_a_10_nm_film_percent": 28, "width_of_hyperbolic_range_eV": 0.0, "absorption_of_a_small_sphere_in_water_um2_per_um3": {"400 to 700 nm": 22, "700 to 1350 nm": 6.2}, "mean_interband_ε2_from_800_to_2500_nm": 33}, "ground_state": {"method": "r²SCAN", "program": "dft", "energy_above_hull_meV_per_atom": 98, "magnetic_order": "none"}, "notes_on_the_results": {"notes": ["The free electrons' plasma energy is 5.33 eV (5.5 across c and 5.0 along c). With the transitions between bands, the lowest plasmon lies at 12.61 eV, where the mean ε₁ rises through zero and ε₂, with the free electrons' part, is 0.82.", "The mean ε₂ of the transitions between bands is already over 1 at 0.3 eV, the lowest energy that is looked at, so no onset is given. A clear window, in which it stays under 1 just above the plasmon, is looked for only where the plasmon lies under 5 eV.", "At 633 nm, by axis, ε is −5.5 + 16i across c and −17 + 19i along c. Depending on the polarisation, it reflects 58% across c and 73% along c, a contrast of 15 points.", "The absorption of a small sphere of it in water has no strong, clear peak between 0.5 and 5 eV, but rises to 79 μm² per μm³ by 5 eV. The sphere's plasmon needs ε₁ near −3.5 and a small ε₂.", "From 3.03 eV to 3.12 eV, ε₁ is negative for one polarisation and positive for another. But to count as hyperbolic it has to be larger in size than ε₂ in both, and no such range is 0.05 eV wide. Within that stretch it comes nearest at 3.08 eV, where ε is 0.21 + 9.0i across c and −6.3 + 5.9i along c."]}, "run_times": {"this_property": ["r²SCAN single point with independent-particle optics (9 atoms, 384 k-points, 192-point k-mesh for the optics, 131 bands, k·p interpolation between the k-points): 2.1 min on 4 vCPUs (Intel Xeon)."]}}